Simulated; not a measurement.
{"formula": "Zr2S3", "space_group": "P2_1/m", "property": "electric field gradients and quadrupole couplings", "method": {"name": "r²SCAN", "program": "dft", "known_error": "In our tests on 74 crystals, 83 quadrupole couplings of various elements lay typically 10% from the measured ones, and within 25% four times in five, though small ones can be far off."}, "notes": ["The gradients are for atoms at rest. Vzz is the tensor's principal value of largest size. A coupling is the size of eQVzz/h, for the isotope's tabulated quadrupole moment Q (Stone, IAEA, INDC(NDS)-0833, 2021). A site's number counts its element's sites in the structure's order."], "caution": "Some of these results are doubtful; see the notes after them.", "values": {"sites": {"Zr1": {"Vzz_1e21_V_per_m2": -5.09, "asymmetry": 0.52, "isotope": "91Zr", "quadrupole_coupling_size_MHz": 21.6, "highest_NQR_line_MHz": 6.2}, "Zr2": {"Vzz_1e21_V_per_m2": -6.32, "asymmetry": 0.1, "isotope": "91Zr", "quadrupole_coupling_size_MHz": 26.9, "highest_NQR_line_MHz": 8.05}, "S1": {"Vzz_1e21_V_per_m2": 1.47, "asymmetry": 0.31, "Vzz_axis": "at 23° to its shortest bond (to Zr)", "isotope": "33S", "quadrupole_coupling_size_MHz": 2.46, "highest_NQR_line_MHz": 1.25}, "S2": {"Vzz_1e21_V_per_m2": 0.71, "asymmetry": 0.36, "Vzz_axis": "towards a neighbouring Zr", "isotope": "33S", "quadrupole_coupling_size_MHz": 1.19, "highest_NQR_line_MHz": 0.606}, "S3": {"Vzz_1e21_V_per_m2": -1.82, "asymmetry": 0.18, "Vzz_axis": "at 53° to its shortest bond (to Zr)", "isotope": "33S", "quadrupole_coupling_size_MHz": 3.06, "highest_NQR_line_MHz": 1.54}}}, "structure": {"cell": {"a": 6.403, "b": 3.666, "c": 9.291, "beta": 102.79}, "sites": [["Zr", "2e", 0.1425, 0.25, 0.1545], ["Zr", "2e", 0.2702, 0.25, 0.505], ["S", "2e", 0.5233, 0.25, 0.3249], ["S", "2e", 0.7559, 0.25, 0.0049], ["S", "2e", 0.9626, 0.25, 0.6625]], "relaxed_in": "r²SCAN", "starting_structure": "a calculated one from the Alexandria database"}, "ground_state": {"method": "r²SCAN", "program": "dft", "energy_above_hull_meV_per_atom": 53, "magnetic_order": "none"}, "notes_on_the_results": {"notes": ["By Löwdin's projections, S1's p orbital along the axis of Vzz holds 1.52 electrons, and the two across it 1.56 each on average; S2's p orbital along the axis of Vzz holds 1.53 electrons, and the two across it 1.54 each on average; S3's p orbital along the axis of Vzz holds 1.60 electrons, and the two across it 1.56 each on average. These counts move charge from anions to cations, so they compare only between sites with like neighbours, and to about 0.03 electron. In our tests an imbalance of under 0.2 electron followed the gradient poorly.", "At Zr1 and Zr2, a coarser mesh of k-points may change the gradient by up to a quarter, or by 0.04 × 10²¹ V/m² where it is small.", "The remaining notes are on the crystal's structure and ground state.", "The crystal lies 53 meV per atom above another structure of this formula, one built by analogy with a form of Zr₂Se₃, in space group C2/m.", "The ground state's bands, in r²SCAN, touch or overlap only slightly, and that functional can close a real gap."]}, "run_times": {"this_property": ["r²SCAN single point with electric field gradients, 2 runs (10 atoms): 13 s (880 k-points) and 26 s (1,848 k-points) on 16 vCPUs (AMD EPYC).", "r²SCAN single point (10 atoms, 432 k-points): 12 s on 16 vCPUs (AMD EPYC).", "Together these used 14 vCPU-minutes."]}}